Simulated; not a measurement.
{"material": "amorphous SiO₂/largely crystalline HfO₂ with an oxide layer of 75% Pm and 25% W", "family": "dipole layers between amorphous silica and largely crystalline hafnia", "design": {"dopant": "W", "codopant": "Pm", "share": 75}, "added_cations_1e14_per_cm2": {"Pm": 5.44, "W": 1.81}, "method": "Learned potentials made this structure. NEP89 quenched the two films, and PET-MAD relaxed them, and then, with every mass set to 25 u, melted the middle of the stack at 5000 K, held it at 3200 K for 4.5 ps, cooled it to 1400 K in 9 ps and then to 100 K, and relaxed it. r²SCAN in our DFT code at 500 eV (PAW, Γ point, dipole correction) then relaxed it for up to 12 steps, towards 0.12 eV/Å. Atoms tagged 0 stayed where the potentials put them, and those tagged 2 moved as one body. The undoped stacks' and crystalline oxides' values were calculated beforehand in our DFT code, with the same PAW files. A threshold shift is the vacuum step of a blank, which is the same stack with a layer of HfO₂, less this stack's. The learned potential is poor for open 4f shells, so it melted La in place of Pm, and only the DFT relaxation tells the two apart. There Pm is trivalent, with its 4f electrons held in the core, so their levels are left out of the gap.", "check_against_measurements": "This method missed its check: for six elements, differences between mean shifts were 0.32 V off, where 0.25 was allowed and predicting no change gives 0.44. That supports a large change's direction, and not its size. The other quantities are unchecked. No measured shift was compared for Pm. No measured shift was compared for W.", "limits": "There is no silicon channel, gate metal or fixed charge, and the layer was put at the interface by hand. The potentials have no explicit long-range electrostatics. PET-MAD's energies favour large dipoles more than r²SCAN's do, so it probably exaggerates differences between layers. The slab's free faces can set its gap. The melt's height is fixed by an assumed volume for each oxide, which the added thickness mostly repeats.", "note": "This is one small glass. Its step scatters from glass to glass by 0.6 to 1.2 V, depending on the layer, so only the mean of many is a prediction. A state's shares are as our DFT code divides it among the atoms, and another division would give other shares.", "caution": "Some of these results are doubtful; see the notes after them.", "zero_of_the_shifts": "The blank only adds HfO₂ to HfO₂, which should shift nothing, yet its vacuum step lies 0.26 ± 0.05 V from that of the stack with no layer, for an unknown cause. So the zero of these shifts is unsure by about that much, and those from the blank were mostly more negative than the measured ones.", "threshold_shift_of_all_cells_V": {"mean": -0.418, "standard_error": 0.075, "cells": 128, "mean_from_the_stack_with_no_layer": -0.153}, "r2SCAN": {"vacuum_step_hafnia_less_silica_eV": -1.164, "slab_gap_eV": 3.55, "highest_filled_state_shares": {"O": 0.96, "Si": 0.0, "Hf": 0.04, "Pm": 0.0, "W": 0.0}, "lowest_empty_state_shares": {"O": 0.4, "Si": 0.0, "Hf": 0.09, "Pm": 0.01, "W": 0.49}, "threshold_shift_V": -0.007, "largest_force_left_eV_per_angstrom": 0.077, "dopants": {"Pm": {"effective_coordination_number": 5.88, "oxygen_bond_angstrom": 2.402, "share_of_its_oxygens_on_Si": 0.48, "share_of_its_oxygens_on_Hf": 0.56}, "W": {"effective_coordination_number": 4.63, "oxygen_bond_angstrom": 1.839, "share_of_its_oxygens_on_Si": 0.0, "share_of_its_oxygens_on_Hf": 0.9}}, "Si_O_Si_bridges": 43, "oxygens_on_one_Si": 10, "O_O_bonds": 0}, "structure_from_the_learned_potentials": {"cell_angstrom": [10.5, 10.5, 30.0], "elements": "O O O O O Si Si O O O O O O O Si O O Si O O O Si Si Si Si O O Si O O O Si O Si O O O O O O O Si O O O Si O Si O O Si Si O O Si O Si O O Si Si O O O Si O Si O O Si O Si Hf Hf Hf Hf Hf O O O O Hf O O Hf O Hf Hf Hf O O O O Hf O Hf O O O O O O O O O O O O O O O Hf Hf O Hf O Hf O O O Hf O Hf O O O O Hf O Hf O Hf Hf Hf O O O O O O O O O Hf O O Pm W O Pm O Pm Pm W O O O O O O Pm O Pm O O O O", "tags": "11101111001111100001111010001011000001101101100001000001001011000110000121212121212221212211122211122221221121121221221211112211111121221221221111111111111111111111111", "positions_angstrom": [[3.126, 8.579, 13.081], [2.618, 7.64, 10.58], [1.942, 4.729, 10.343], [6.349, 4.383, 5.94], [6.884, 8.979, 9.539], [3.416, 7.447, 11.98], [2.064, 4.689, 11.984], [4.994, 7.137, 11.768], [3.03, 7.819, 6.293], [0.044, 4.913, 8.671], [7.808, 0.662, 10.777], [5.163, 4.62, 11.189], [5.939, 9.726, 12.109], [5.294, 2.249, 12.712], [1.007, 10.418, 11.38], [4.617, 9.996, 6.461], [5.6, 1.878, 5.947], [1.66, 4.864, 8.727], [2.139, 3.711, 7.695], [3.084, 3.492, 12.293], [7.202, 5.96, 12.224], [4.548, 3.175, 11.661], [2.482, 8.9, 9.584], [7.954, 4.515, 6.205], [6.019, 5.993, 11.119], [3.749, 8.804, 8.642], [10.024, 2.492, 7.626], [2.183, 3.877, 6.074], [6.741, 2.852, 9.958], [4.959, 3.397, 8.02], [10.445, 0.24, 10.192], [9.628, 8.062, 11.498], [3.728, 3.622, 5.644], [8.817, 10.15, 6.341], [9.662, 0.844, 5.609], [1.021, 2.878, 5.479], [1.15, 9.013, 8.639], [8.201, 2.881, 12.301], [6.422, 6.463, 9.589], [2.187, 6.271, 8.132], [2.661, 6.113, 12.572], [0.832, 0.803, 14.224], [5.723, 0.973, 8.419], [9.617, 8.217, 9.89], [2.431, 10.178, 10.621], [6.803, 7.678, 8.491], [1.872, 5.429, 5.665], [10.202, 9.527, 9.123], [5.679, 7.827, 7.322], [1.173, 0.926, 12.596], [5.149, 3.364, 6.392], [10.038, 2.383, 5.998], [9.385, 9.998, 7.842], [8.171, 4.303, 7.82], [5.798, 0.552, 6.837], [4.26, 2.312, 10.286], [9.48, 3.697, 8.568], [8.848, 3.365, 5.458], [0.27, 2.227, 14.677], [4.233, 8.568, 7.127], [7.123, 9.704, 11.016], [9.238, 2.988, 9.991], [7.244, 10.468, 6.457], [8.555, 5.945, 5.688], [9.135, 7.288, 6.407], [9.966, 6.712, 12.264], [5.422, 2.371, 9.173], [8.223, 7.359, 7.766], [0.26, 7.228, 6.585], [1.817, 6.752, 6.62], [8.934, 8.699, 5.606], [7.996, 2.294, 10.832], [0.912, 1.349, 24.105], [4.788, 4.8, 20.361], [3.506, 3.099, 23.021], [9.901, 4.754, 20.327], [8.755, 6.599, 22.997], [0.776, 3.105, 20.311], [2.39, 4.848, 22.725], [4.851, 0.767, 15.913], [7.635, 4.85, 22.713], [2.178, 3.502, 18.935], [4.877, 3.103, 24.494], [7.319, 10.093, 24.531], [6.171, 1.347, 24.117], [8.806, 2.994, 20.901], [3.507, 6.601, 23.018], [3.15, 1.502, 16.516], [8.753, 10.099, 22.996], [2.064, 3.096, 24.542], [8.598, 4.319, 18.855], [8.322, 9.05, 17.854], [6.724, 8.463, 20.011], [6.172, 4.849, 24.114], [10.121, 3.098, 24.472], [0.916, 4.846, 24.107], [1.524, 2.96, 17.153], [10.482, 0.083, 17.044], [9.01, 6.558, 20.729], [4.916, 1.355, 22.535], [4.917, 8.349, 22.534], [7.32, 6.599, 24.528], [2.062, 6.599, 24.534], [1.179, 0.316, 19.506], [7.636, 8.348, 22.71], [10.164, 1.352, 22.516], [6.143, 5.732, 18.928], [3.509, 3.22, 20.825], [10.164, 8.353, 22.517], [8.212, 8.767, 11.905], [3.523, 1.903, 18.576], [6.173, 8.346, 24.112], [7.523, 2.5, 19.134], [7.32, 3.1, 24.53], [0.916, 8.35, 24.105], [9.071, 7.551, 14.84], [3.505, 10.102, 23.017], [4.876, 10.102, 24.489], [5.097, 8.085, 15.528], [2.061, 10.099, 24.538], [9.166, 9.202, 15.969], [3.99, 6.598, 20.896], [4.656, 1.491, 20.247], [3.969, 10.137, 20.779], [10.122, 6.6, 24.472], [4.876, 6.6, 24.494], [6.015, 3.172, 20.368], [4.829, 8.351, 20.333], [1.938, 5.817, 15.922], [8.704, 8.423, 19.772], [3.63, 4.855, 18.708], [1.381, 3.835, 15.216], [8.753, 3.1, 22.997], [10.167, 1.317, 20.414], [2.388, 1.351, 22.722], [10.164, 4.847, 22.519], [9.08, 1.409, 18.811], [2.391, 8.352, 22.724], [4.914, 4.854, 22.534], [6.158, 0.923, 19.082], [10.12, 10.105, 24.471], [7.635, 1.348, 22.719], [6.869, 3.45, 17.424], [0.16, 6.152, 17.077], [9.046, 10.088, 20.842], [10.053, 4.848, 15.696], [1.003, 7.686, 14.084], [7.299, 5.235, 17.656], [0.424, 8.998, 11.991], [4.156, 6.48, 16.797], [0.6, 8.095, 16.552], [8.967, 4.704, 13.292], [6.764, 7.874, 13.926], [1.049, 9.663, 18.089], [4.473, 8.087, 18.393], [2.284, 0.495, 14.909], [3.221, 3.078, 15.284], [0.883, 4.461, 13.096], [10.415, 9.989, 14.468], [8.702, 6.459, 17.644], [4.446, 0.371, 13.565], [2.688, 9.935, 17.434], [5.971, 9.674, 17.224], [0.749, 5.239, 18.806], [0.276, 8.298, 19.069], [6.526, 5.764, 16.118], [7.389, 9.695, 15.3]]}, "structure_after_r2SCAN": {"cell_angstrom": [10.5, 10.5, 30.0], "elements": "O O O O O Si Si O O O O O O O Si O O Si O O O Si Si Si Si O O Si O O O Si O Si O O O O O O O Si O O O Si O Si O O Si Si O O Si O Si O O Si Si O O O Si O Si O O Si O Si Hf Hf Hf Hf Hf O O O O Hf O O Hf O Hf Hf Hf O O O O Hf O Hf O O O O O O O O O O O O O O O Hf Hf O Hf O Hf O O O Hf O Hf O O O O Hf O Hf O Hf Hf Hf O O O O O O O O O Hf O O Pm W O Pm O Pm Pm W O O O O O O Pm O Pm O O O O", "tags": "11101111001111100001111010001011000001101101100001000001001011000110000121212121212221212211122211122221221121121221221211112211111121221221221111111111111111111111111", "positions_angstrom": [[3.093, 8.675, 13.025], [2.628, 7.692, 10.577], [1.984, 4.78, 10.316], [6.349, 4.383, 5.94], [6.91, 9.003, 9.488], [3.412, 7.496, 11.976], [2.057, 4.767, 11.944], [4.984, 7.121, 11.808], [3.03, 7.819, 6.293], [0.044, 4.913, 8.671], [7.789, 0.708, 10.766], [5.196, 4.594, 11.249], [5.884, 9.67, 11.978], [5.173, 2.155, 12.713], [0.993, 10.586, 11.226], [4.617, 9.996, 6.461], [5.6, 1.878, 5.947], [1.66, 4.864, 8.727], [2.139, 3.711, 7.695], [3.058, 3.575, 12.301], [7.246, 6.035, 12.153], [4.501, 3.155, 11.689], [2.483, 8.941, 9.572], [7.954, 4.515, 6.205], [6.003, 5.986, 11.114], [3.749, 8.804, 8.642], [10.024, 2.492, 7.626], [2.183, 3.877, 6.074], [6.73, 2.874, 9.931], [4.959, 3.397, 8.02], [10.41, 0.327, 10.057], [9.631, 8.174, 11.477], [3.728, 3.622, 5.644], [8.817, 10.15, 6.341], [9.662, 0.844, 5.609], [1.021, 2.878, 5.479], [1.15, 9.013, 8.639], [8.138, 2.957, 12.289], [6.377, 6.476, 9.584], [2.187, 6.271, 8.132], [2.625, 6.191, 12.578], [0.81, 1.162, 13.895], [5.723, 0.973, 8.419], [9.6, 8.224, 9.872], [2.433, 10.267, 10.54], [6.803, 7.678, 8.491], [1.872, 5.429, 5.665], [10.202, 9.527, 9.123], [5.679, 7.827, 7.322], [1.05, 1.264, 12.268], [5.149, 3.364, 6.392], [10.038, 2.383, 5.998], [9.385, 9.998, 7.842], [8.171, 4.303, 7.82], [5.798, 0.552, 6.837], [4.232, 2.346, 10.275], [9.48, 3.697, 8.568], [8.848, 3.365, 5.458], [0.166, 2.532, 14.403], [4.233, 8.568, 7.127], [7.109, 9.749, 10.949], [9.23, 3.018, 10.0], [7.244, 10.468, 6.457], [8.555, 5.945, 5.688], [9.135, 7.288, 6.407], [9.99, 6.867, 12.296], [5.407, 2.374, 9.176], [8.223, 7.359, 7.766], [0.26, 7.228, 6.585], [1.817, 6.752, 6.62], [8.934, 8.699, 5.606], [7.972, 2.343, 10.833], [0.6, 1.597, 23.53], [4.538, 5.066, 19.777], [3.195, 3.347, 22.445], [9.593, 4.984, 19.802], [8.443, 6.847, 22.422], [0.464, 3.33, 19.832], [2.079, 5.096, 22.15], [4.799, 0.985, 15.718], [7.324, 5.098, 22.138], [1.898, 3.785, 18.528], [4.566, 3.351, 23.919], [7.008, 10.342, 23.955], [5.86, 1.596, 23.542], [8.473, 3.228, 20.321], [3.196, 6.849, 22.443], [3.134, 1.88, 16.137], [8.441, 10.347, 22.421], [1.752, 3.345, 23.966], [8.348, 4.559, 18.273], [8.121, 9.408, 17.326], [6.417, 8.685, 19.305], [5.86, 5.097, 23.539], [9.81, 3.347, 23.897], [0.605, 5.095, 23.532], [1.218, 3.112, 16.824], [10.316, 0.444, 16.654], [8.668, 6.778, 20.2], [4.605, 1.603, 21.96], [4.606, 8.597, 21.958], [7.009, 6.847, 23.953], [1.751, 6.848, 23.959], [0.871, 0.418, 19.144], [7.325, 8.596, 22.134], [9.852, 1.6, 21.94], [5.812, 5.954, 18.124], [3.258, 3.516, 20.299], [9.853, 8.601, 21.942], [8.209, 8.857, 11.871], [3.294, 2.223, 18.157], [5.862, 8.595, 23.537], [7.255, 2.734, 18.511], [7.008, 3.348, 23.955], [0.604, 8.598, 23.53], [8.99, 7.907, 14.669], [3.194, 10.35, 22.442], [4.564, 10.35, 23.914], [5.026, 8.307, 15.167], [1.75, 10.348, 23.963], [8.951, 9.696, 15.471], [3.723, 6.851, 20.329], [4.443, 1.74, 19.733], [3.698, 10.389, 20.213], [9.811, 6.848, 23.896], [4.564, 6.849, 23.918], [5.759, 3.452, 19.74], [4.527, 8.603, 19.764], [1.732, 6.234, 15.634], [8.446, 8.632, 19.199], [3.329, 5.153, 18.19], [1.194, 4.166, 15.072], [8.442, 3.348, 22.422], [9.863, 1.532, 19.853], [2.077, 1.6, 22.147], [9.853, 5.096, 21.944], [8.823, 1.668, 18.228], [2.08, 8.601, 22.149], [4.603, 5.102, 21.959], [5.913, 1.13, 18.557], [9.808, 10.353, 23.896], [7.324, 1.597, 22.144], [6.712, 3.688, 16.764], [-0.066, 6.674, 16.801], [8.707, 10.321, 20.265], [9.861, 5.21, 15.454], [0.966, 7.951, 13.9], [7.152, 5.473, 17.023], [0.425, 9.16, 11.878], [3.975, 6.647, 16.352], [0.588, 8.523, 16.124], [8.959, 4.797, 13.155], [6.77, 7.91, 13.719], [0.872, 9.924, 17.589], [4.102, 8.307, 17.852], [2.325, 0.938, 14.481], [3.132, 3.68, 15.25], [0.778, 4.578, 12.916], [10.428, 10.324, 14.142], [8.436, 6.814, 17.325], [4.573, 0.197, 13.56], [2.493, 10.373, 17.018], [5.834, 9.777, 16.862], [0.497, 5.529, 18.393], [-0.014, 8.426, 18.471], [6.592, 6.02, 15.396], [7.148, 10.003, 14.801]]}, "notes_on_the_results": {"known_limit": "Where our DFT code holds a lanthanide's 4f shell in the core, it uses pslibrary's PAW files with an added f projector. That projector was set by agreement with VASP, so a repeat in VASP isn't wholly independent. "}, "run_times": ["melt and quench of 2 cells with the learned potential PET-MAD, 64 runs (167 atoms): 3,200 to 5,192 s each on 4 vCPUs (AMD EPYC, Intel Xeon).", "r²SCAN relaxation in our DFT code, 128 runs (167 atoms): 168 to 844 s each on 16 vCPUs (AMD EPYC, Intel Xeon).", "HSE06 single point in our DFT code, 4 runs (167 atoms): 476 to 1,114 s each on 16 vCPUs (AMD EPYC, Intel Xeon)."]}